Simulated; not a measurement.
{"formula": "InGa2N3", "space_group": "Cmc2_1", "property": "band gap", "method": {"name": "HSE06, without phonons or spin–orbit coupling, but for the values that name the coupling", "program": "dft", "known_error": "In our tests on 150 semiconductors to which it gave 1 to 4 eV, HSE06 missed the measured gap by 0.3 eV on average, and was up to about 1 eV too narrow in ionic ones."}, "structure": {"cell": {"a": 9.919, "b": 5.72, "c": 5.335}, "sites": [["In", "4a", 0, 0.1751, 0], ["Ga", "8b", 0.1705, 0.3366, 0.4968], ["N", "4a", 0, 0.1926, 0.5935], ["N", "8b", 0.1804, 0.3467, 0.1304]], "relaxed_in": "r²SCAN", "starting_structure": "a calculated one from the Materials Project"}, "values": {"band_gap_eV": 2.16, "gap_type": "direct", "valence_top_at": "Γ", "conduction_bottom_at": "Γ", "least_direct_gap_eV": 2.16, "band_gap_with_spin_orbit_eV": 2.16}, "ground_state": {"method": "r²SCAN", "program": "dft", "energy_above_hull_meV_per_atom": 12, "band_gap_eV": 1.39, "magnetic_order": "none"}, "notes_on_the_results": {"notes": ["Spin–orbit coupling doesn't change the gap in r²SCAN on this structure, and so is taken not to change HSE06's."]}, "run_times": {"this_property": ["HSE06 single point (12 atoms, 90 k-points): 14 s on 16 vCPUs (AMD EPYC).", "r²SCAN+SOC single point with band energies (12 atoms, 72 k-points, with a search for the band edges over many further k-points): 29 s on 16 vCPUs (AMD EPYC).", "Together these used 11 vCPU-minutes.", "Of these, the runs added for a study of the band edges with spin–orbit coupling (methods run: r²SCAN+SOC) used 7.7 vCPU-minutes.", "A calculation may also rest on runs that weren't added for it."]}}